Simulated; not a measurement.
{"formula": "K4SrU3O12", "space_group": "Im-3m", "property": "spin–orbit splittings at the band edges", "method": {"name": "r²SCAN with spin–orbit coupling", "program": "dft", "known_error": "In our tests on 11 semiconductors with no atom heavier than tellurium, r²SCAN's split-off energies were typically 5% under the measured ones (in Carrier and Wei, arXiv:cond-mat/0403409), while its gaps are usually too narrow, and its spin splittings have had only one test against measurement (Sakano et al., arXiv:1205.3005)."}, "notes": ["The bands, and so the gap, were made self-consistent with spin–orbit coupling, with no atom moved.", "The crystal has an inversion, which with time reversal keeps every level twofold, so no band's spins are split.", "The remaining notes are on the crystal's structure and ground state.", "Where empty 5f levels set the gap, that in r²SCAN can be far narrower than a hybrid functional's, and we haven't tested it against measurement.", "With spin–orbit coupling a gap in r²SCAN is usually too narrow, so it needn't be nearer the real one than the gap without."], "caution": "Some of these results are doubtful; see the notes after them.", "structure": {"cell": {"a": 8.702}, "sites": [["K", "8c", 0.25, 0.25, 0.25], ["Sr", "2a", 0, 0, 0], ["U", "6b", 0, 0.5, 0.5], ["O", "12d", 0.25, 0, 0.5], ["O", "12e", 0.2785, 0, 0]], "relaxed_in": "r²SCAN", "starting_structure": "a measured one from the Crystallography Open Database"}, "values": {"r²SCAN_gap_without_the_coupling_eV": 2.34, "r²SCAN_gap_with_the_coupling_eV": 1.75, "valence_top_at": "Γ", "conduction_bottom_at": "H", "valence_spin_splitting_meV": 0, "valence_spin_splitting_coefficient_α_eV_Å": 0, "conduction_spin_splitting_meV": 0, "conduction_spin_splitting_coefficient_α_eV_Å": 0}, "ground_state": {"method": "r²SCAN", "program": "dft", "energy_above_hull_meV_per_atom": 0, "magnetic_order": "none"}, "notes_on_the_results": {"notes": ["Without the coupling, the valence edge at Γ is a threefold level. With it, the second pair of levels there lies under 1 meV lower than the first, and the third 701 meV lower. The closest fit to one threefold level has a split-off energy of 701 meV. That doesn't count as a value, since without the coupling another level lies 320 meV lower, and the coupling here may be strong enough to mingle the two.", "Without the coupling, the conduction edge isn't a threefold level that lies clear of the other bands, so it gets no split-off energy."]}, "run_times": {"this_property": ["r²SCAN+SOC single point with band energies (20 atoms, 3×3×3 k-mesh, with a search for the band edges over many further k-points): 94 s on 16 vCPUs (AMD EPYC)."]}}